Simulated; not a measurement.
{"formula": "Ca2PdZn5", "space_group": "Cmcm", "property": "plasma frequency and Fermi velocity", "method": {"name": "r²SCAN", "program": "The DFT code and BoltzTraP2 26.3.1", "known_error": "In our tests on 28 metals, its plasma frequencies missed the measured ones by 13% in the median and were mostly too high, most of all in the magnets Fe and FeSn, at 1.7 and 2.6 times the measured."}, "notes": ["BoltzTraP2 interpolated the bands from 855 irreducible k-points. The sums over the Fermi surface are at 300 K, without spin–orbit coupling. The plasma frequency is Drude's, unscreened. All electrons are taken to have one mean free path λ, which isn't calculated. Correlations that make electrons heavier are left out."], "structure": {"cell": {"a": 4.337, "b": 15.944, "c": 8.92}, "sites": [["Ca", "4a", 0, 0, 0], ["Ca", "4c", 0, 0.1941, 0.25], ["Pd", "4c", 0, 0.5583, 0.25], ["Zn", "4c", 0, 0.3989, 0.25], ["Zn", "8f", 0, 0.1868, 0.6105], ["Zn", "8f", 0, 0.3469, 0.5197]], "relaxed_in": "r²SCAN", "starting_structure": "a calculated one from the Alexandria database"}, "values": {"plasma_frequency_eV": 4.17, "rms_fermi_velocity_1e5_m_per_s": 5.52, "resistivity_times_mean_free_path_1e-16_ohm_m2": 16.9, "lowest_plasma_frequency_eV": 3.81, "highest_plasma_frequency_eV": 4.42, "resistivity_times_mean_free_path_along_best_axis_1e-16_ohm_m2": 15.0, "resistivity_times_mean_free_path_along_worst_axis_1e-16_ohm_m2": 19.9}, "ground_state": {"method": "r²SCAN", "program": "dft", "energy_above_hull_meV_per_atom": 53, "magnetic_order": "none"}, "notes_on_the_results": {"notes": ["The plasma frequency is 4.42 eV along c, 4.27 along a and 3.81 along b, with a root mean square of 4.17. On their own k-mesh, these sums have 0.42 states per eV and atom at the Fermi level.", "The resistivity times λ is 15.0 × 10⁻¹⁶ Ω m² along c, 16.5 along a and 19.9 along b, with a harmonic mean of 16.9."]}, "run_times": {"this_property": ["r²SCAN single point with band energies, 7 runs (16 atoms, 160 k-points): from 21 s (bands at 64 k-points) to 54 s (bands at 855 k-points) on 16 vCPUs, summing to 3.7 min.", "BoltzTraP2, band interpolation and Boltzmann transport, 4 runs (16 atoms, 10 bands): from 4 s (64 irreducible k-points) to 8 s (855 irreducible k-points) on 4 vCPUs (AMD EPYC), summing to 23 s.", "Together these used 61 vCPU-minutes."]}}